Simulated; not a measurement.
{"formula": "TlPbPuBr6", "space_group": "P-31c", "property": "effective masses", "method": {"name": "r²SCAN+rVV10 without spin–orbit coupling or phonons, as the bare bands' conductivity masses, averaged over each edge's carriers at 300 K", "program": "The DFT code and BoltzTraP2 26.3.1"}, "notes": ["A carrier's mass is the harmonic mean over directions.", "The distance to the next band is the least at one k-point, among the states within 0.1 eV of the edge.", "The masses are averaged over magnetic domains.", "The moments are held in their order, which a real crystal may have lost at 300 K. Another order, even of nearly the same energy, can halve or double a heavy mass.", "Values are capped at 50 mₑ. A heavier mass is only rough, and the interpolation's noise can make it far too light.", "In reality an actinide's 5f bands are much changed by spin–orbit coupling and by correlation, which are left out, so the figures for any edge that is made of them are only a rough guide.", "The remaining notes are on the crystal's structure and ground state.", "A partly filled 5f shell has several states in r²SCAN, and a calculation can end in one that is up to 0.1 eV per atom above the lowest, with another gap and another ranking of the magnetic orders.", "r²SCAN puts the filled 5f levels of plutonium too high and the empty ones too low, so the real gap may be much wider than r²SCAN's, as it was by 1.5 to 2 eV in our tests of three dioxides.", "With spin–orbit coupling a gap in r²SCAN+rVV10 is usually too narrow, so it needn't be nearer the real one than the gap without.", "r²SCAN+rVV10 can choose the wrong magnetic order, or give one to a crystal that really has none."], "caution": "Some of these results are doubtful; see the notes after them.", "structure": {"cell": {"a": 7.649, "c": 13.436}, "sites": [["Tl", "2b", 0, 0, 0], ["Pb", "2c", "1/3", "2/3", 0.25], ["Pu", "2d", "2/3", "1/3", 0.25], ["Br", "12i", 0.0141, 0.3715, 0.6269]], "relaxed_in": "r²SCAN+rVV10", "starting_structure": "a calculated one from the Alexandria database"}, "values": {"electron_mass_mₑ": "over 50", "electron_masses_by_direction_mₑ": {"in the ab plane": "over 50", "along c": "over 50"}, "electron_density_of_states_mass_mₑ": 25, "effective_density_of_conduction_states_at_300_K_per_cm3": 3.2e+21, "distance_to_the_next_conduction_band_of_its_spin_eV": 0.0, "hole_mass_mₑ": "over 50", "hole_masses_by_direction_mₑ": {"in the ab plane": "over 50", "along c": "over 50"}, "hole_density_of_states_mass_mₑ": 23, "effective_density_of_valence_states_at_300_K_per_cm3": 2.8e+21, "distance_to_the_next_valence_band_of_its_spin_eV": 0.0}, "ground_state": {"method": "r²SCAN+rVV10", "program": "dft", "energy_above_hull_meV_per_atom": 56, "magnetic_order": "antiferromagnetic"}, "notes_on_the_results": {"notes": ["Electrons: 240 mₑ in the ab plane and 370 along c, with a harmonic mean of 280. Their density-of-states mass, with all bands and valleys, is 25.3 mₑ. At the edge's own wavevector, the next band of its spin lies 0.01 eV higher. Among the states within 0.1 eV of the edge, that vertical distance falls to zero.", "Holes: 36000 mₑ in the ab plane and 63000 along c, with a harmonic mean of 42000. Their density-of-states mass, with all bands and valleys, is 23.2 mₑ. Two bands of one spin meet at the edge, to within 5 meV.", "The gap of these bands, 1.13 eV, is well under HSE06's, 3.16, so their edges may be other states than the real ones, or have other shapes.", "The magnetic cell is twice as large as the crystal's primitive cell. That folds the bands, so the next band can be the same one, brought from another wavevector.", "A check of the slopes at some points suggests that the interpolation makes the holes about 11% too heavy.", "The remaining notes are on the crystal's structure and ground state.", "The ground state's moments on plutonium are the spins alone, without the orbital moments that spin–orbit coupling brings. The real moments on plutonium, and their order, may be quite different, or they may vanish.", "In its magnetic order, a distortion shifts atoms by up to 0.02 Å, which is averaged out in the structure that is given.", "The ground state's band edges weren't searched for again with spin–orbit coupling, so its gap with that may be too wide."], "on_the_method": {"known_error": "We have no test on magnets or on bands as narrow as its electrons' and holes', whose masses depend strongly on the functional, and whose real carriers often hop as small polarons."}}, "run_times": {"this_property": ["r²SCAN+rVV10 single point with band energies, 7 runs (36 atoms, 45 k-points, spin-polarised): from 5.0 min (bands at 20 k-points) to 24 min (bands at 160 k-points) on 16 vCPUs (Intel Xeon), summing to 94 min.", "BoltzTraP2, band interpolation and Boltzmann transport (36 atoms, 20 bands, 20 irreducible k-points): 2 s on 4 vCPUs (AMD EPYC).", "Together these used 25 vCPU-hours."]}}